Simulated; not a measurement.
{"step": "TaF* + H* → Ta* + HF*", "face": "ε-TaN(10-11)", "about": "Part of a network of reactions for the thermal atomic layer deposition of TaN on itself. The slab was cut from the crystal at rev-vdW-DF2's lattice (a = 5.210, c = 2.913 Å), and is 9.2 Å thick, with its lowest 58% of atoms held and N outermost. In rev-vdW-DF2 it had the lowest surface energy of 12 endings with the film's own formula, of 4 low-index faces that aren't polar, each in its smallest cell. In rev-vdW-DF2's tests of this slab with Cl, CO and an adatom, a finer k-mesh than the energies' moved an energy of adsorption by up to 0.02 eV (0.7%), a wider cell (where the site was the same) by 0.006 eV (0.3%), and more held layers by 0.03 eV (1.1%), where the percentages are of those energies' mean size. Vibrations are taken on a rigid slab, so by the reduced mass the stretch of a bond to one of its N, other than H's, can be a quarter or more too low. The film is taken to be this form of the crystal, though it may grow in another, or be amorphous.", "method": "Plane-wave PAW DFT in our DFT code. rev-vdW-DF2 made the structures and vibrations, from starts that learned potentials proposed, and r²SCAN+rVV10, optB88-vdW and RPBE are single points on those structures. optB88-vdW is close kin to rev-vdW-DF2, so their agreement shows little, and RPBE has no dispersion, so it binds large fragments too weakly. A star marks what is adsorbed. Each fragment is alone in its cell on a clean face, where a film that grows is crowded and rough. Energies are electronic, with no zero-point energy unless they say so. The slab is Ta48N48, with its lowest 56 atoms held, in a cell of 1.12 nm² by 27.5 Å, with a dipole correction. Its k-mesh is 2×2 shifted for structures and 3×3 shifted for energies, which are extrapolated from a Gaussian smearing of 0.2 eV. Each energy had a search for lower electronic states. rev-vdW-DF2's also tested for a magnet, and the other methods have spin only where it found one. Wavenumbers are with the slab held still, so by the reduced mass the stretch of a bond to one of its atoms is too low, by up to about half where that atom is much the lighter. Reactants and products are each at their lowest found, and apart, from runs that aren't among those timed here. Atoms count as bonded within 1.22 times the sum of their covalent radii plus 0.1 Å, and hollows of different stacking aren't told apart.", "search": "The learned potential PET-MAD began 18 scans and 40 guesses with the bonds half made, and refined the lowest, which it also tried at 24 other places. Another learned potential climbed from 32 copies of the lowest tops. DFT tried 2 of the lowest paths, and a lower one may exist. Moves between sites and conformers are taken to be faster than the step. One calculator jumped between all these structures, which is the likely cause of any warning on its trajectory's energy.", "known_errors": ["Against 15 barriers of small molecules on Ru, Rh, Ir and NiAl, derived from measurements (three are those of functionals that match molecular beams, one of them RPBE), the mean absolute error was 0.41 eV (46% of the mean size) in rev-vdW-DF2, 0.50 (55%) in r²SCAN+rVV10, 0.35 (39%) in optB88-vdW and 0.16 (18%) in RPBE. On average rev-vdW-DF2 put the 7 from the gas 0.56 eV (77%) too low, the 5 splittings on the surface 0.29 eV (31%) too low and the 3 recombinations 0.28 eV (22%) too high. In rev-vdW-DF2, 29 differences between them of over 0.2 eV (0.87 on average) were 58% off, and 86% had the right sign. So rev-vdW-DF2 missed our pass mark (0.2 eV and 25%, with differences under 50% off and 85% right in sign). RPBE met it. Trends between faces are barely tested. No measured case had a halogen, a precursor or a large ligand, or was on Mo or a silicide.", "In all 26 whole reactions that were checked against tabulated enthalpies (of metal halides, carbonyls and RuO₄), all four methods put the way from the gaseous precursor to the film too far uphill, by a mean 1.6 to 1.9 eV a molecule (47% to 57% of the mean size). Their spread doesn't show this error, and how it's shared among the steps is unknown.", "A random 162 steps were searched again on PET-MAD alone, about three times as hard and from another seed. In rev-vdW-DF2 its top was over 0.1 eV lower (about 14% of a typical barrier) in 24, and that much higher in 11. Only 10 of the lower ones were converged saddles that lead to the products, and those were at most 0.5 eV lower.", "As a test of the program alone, VASP made r²SCAN+rVV10 single points on the same structures for 1099 steps of smaller fragments without spin. Its barriers differed from our DFT code's by a mean 0.004 eV (0.6% of their mean size), and by at most 0.03."], "outcome": "The top is a saddle that was converged on DFT's forces, with a negative curvature along its mode. DFT relaxations from its two sides gave the structures before and after it. Those could stop at 0.05 eV/Å, so either may be a shelf and no true minimum.", "top_above_the_reactants_eV": {"rev-vdW-DF2": 3.54, "r²SCAN+rVV10": 3.79, "optB88-vdW": 3.6, "RPBE": 3.45, "range": "0.34 eV, 9% of their mean size (0.25 eV without RPBE)"}, "rates": {"about": "By transition-state theory, at kT/h over the highest in free energy of the top and the two sides, with no tunnelling, diffusion or count of equivalent paths. Where two fragments meet, a constant is per site, and is to be multiplied by both coverages. The adsorbate's atoms vibrate harmonically on a rigid slab, with imaginary modes and those under 50 cm⁻¹ raised to that, which understates the entropy of what is loosely bound.", "°C": [200, 300, 400], "forward": {"rev-vdW-DF2_zero_point_change_to_the_top_eV": 0.01, "rev-vdW-DF2_prefactor_over_the_top_at_300_°C_per_s": "2.2e+13", "log10_rate_constant_per_s": {"rev-vdW-DF2": [-24.5, -17.9, -13.1], "r²SCAN+rVV10": [-27.2, -20.1, -15.0], "optB88-vdW": [-25.2, -18.4, -13.6], "RPBE": [-23.5, -17.0, -12.4], "range": [3.7, 3.1, 2.6], "range_without_RPBE": [2.7, 2.2, 1.9]}}}, "in_rev-vdW-DF2": {"apart": {"TaF*": "Ta to 2 N and 4 Ta", "H*": "H to 2 Ta", "Ta*": "Ta to 2 N and 4 Ta"}, "along_the_path": {"before": {"eV_against_the_top_on_the_structures_mesh": -3.63, "parting_Ta1–F2_Å": 1.9, "forming_F2–H3_Å": 2.74, "bonded": "Ta to 2 N and 4 Ta; H to 1 Ta"}, "top": {"eV_against_the_top_on_the_structures_mesh": 0.0, "parting_Ta1–F2_Å": 3.51, "forming_F2–H3_Å": 0.97, "bonded": "Ta to 2 N and 4 Ta"}, "after": {"eV_against_the_top_on_the_structures_mesh": -0.21, "parting_Ta1–F2_Å": 4.82, "forming_F2–H3_Å": 0.98, "bonded": "Ta to 2 N and 4 Ta; F to 1 Ta"}}, "at_the_top": {"bonds_to_the_slab_Å": {"Ta1–N(s)": [2.0, 2.01], "Ta1–Ta(s)": [2.79, 2.79, 3.08, 3.26]}, "own_bonds_Å": {"F2–H3": 0.97}, "bader_charge_e": 0.69, "bader_charges_e": {"Ta1": 0.87, "F2": -0.77, "H3": 0.59}, "work_function_eV": {"clean": 4.28, "with_it": 4.15}, "d_band_centre_of_the_bonded_atoms_when_clean_eV": 0.95, "largest_move_of_a_slab_atom_Å": 0.21, "wavenumbers_cm-1": "51i 52 79 95 136 184 358 519 3118", "structure_Å": "Ta1 0.00 0.00 0.92; F2 1.51 -2.96 2.05; H3 1.85 -2.36 1.38; Ta(s) -1.72 0.16 -1.28; Ta(s) 0.29 -2.50 -0.86; Ta(s) 0.22 2.74 -0.84; N(s) 0.34 0.69 -0.94; Ta(s) 2.41 0.05 -0.49; N(s) -1.21 -1.42 0.18"}}, "notes": ["HF* has no energy, as it relaxed to F* + H*."], "doubts": ["Some of these results are doubtful; see the notes after them."], "notes_on_the_results": {"doubts": ["No minimum was found for HF on this face, so the barrier leaves out the products. With HF as a gas they lie 3.98 eV above the reactants in rev-vdW-DF2, and 0.44 eV above this top, so freeing it takes at least that much more."]}, "run_times": ["a search for a fragment's poses with the learned potential PET-MAD (98 atoms): 124 s on 16 vCPUs (AMD EPYC).", "a search for a step's saddles with the learned potential PET-MAD (99 atoms): 1,818 s on 16 vCPUs (Intel Xeon).", "rev-vdW-DF2 search for a saddle and its ends in our DFT code, with the learned potential PET-MAD choosing the steps, 2 runs (99 atoms): 1,159 to 1,709 s each on 16 vCPUs (AMD EPYC).", "rev-vdW-DF2 relaxation of a slab in our DFT code (96 atoms): 72 s on 16 vCPUs (AMD EPYC).", "rev-vdW-DF2 single point on a slab in our DFT code, with a search for lower electronic states, 3 runs (96 to 99 atoms): 88 to 1,067 s each on 16 vCPUs (AMD EPYC, Intel Xeon).", "r²SCAN+rVV10 single point on a slab in our DFT code, with a search for lower electronic states, 2 runs (96 to 99 atoms): 280 to 319 s each on 16 vCPUs (AMD EPYC).", "optB88-vdW single point on a slab in our DFT code, with a search for lower electronic states, 2 runs (96 to 99 atoms): 127 to 299 s each on 16 vCPUs (Intel Xeon).", "RPBE single point on a slab in our DFT code, with a search for lower electronic states, 2 runs (96 to 99 atoms): 75 to 103 s each on 16 vCPUs (AMD EPYC, Intel Xeon).", "searches for saddles and their ends with a learned potential, and not DFT (99 atoms): 27 s on one shared H100.", "rev-vdW-DF2 force constants of an adsorbate by finite differences in our DFT code (99 atoms): 1,949 s on 16 vCPUs (Intel Xeon)."]}